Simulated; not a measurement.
{"formula": "Sr2GdO4", "space_group": "Pbam", "property": "effective masses", "method": {"name": "HSE06 without spin–orbit coupling or phonons, as the bare bands' conductivity masses, averaged over each edge's carriers at 300 K", "program": "dft"}, "notes": ["Spin–orbit coupling on its heavy atoms can change the masses markedly.", "Coordinates of k are in the reciprocal axes of the conventional cell.", "The remaining notes are on the crystal's structure and ground state.", "Without a U, r²SCAN can turn an insulating oxide or halide with moments into a metal.", "r²SCAN can give a metal moments that are too large, or that the real one lacks, and can choose the wrong order."], "caution": "Some of these results are doubtful; see the notes after them.", "structure": {"cell": {"a": 6.186, "b": 10.09, "c": 3.607}, "sites": [["Sr", "4g", 0.0685, 0.3221, 0], ["Gd", "2b", 0, 0, 0.5], ["O", "4g", 0.2278, 0.0477, 0], ["O", "4h", 0.1432, 0.8018, 0.5]], "relaxed_in": "r²SCAN", "starting_structure": "a guess, made by putting other elements into another crystal's structure, and relaxing or resizing it with learned potentials"}, "values": {"electron_mass_mₑ": 2.3, "electron_mass_in_the_lightest_direction_mₑ": 1.4, "electron_mass_in_the_heaviest_direction_mₑ": 5.3, "electron_density_of_states_mass_mₑ": 2.4, "effective_density_of_conduction_states_at_300_K_per_cm3": 9.1e+19, "hole_mass_mₑ": 1.4, "hole_mass_in_the_lightest_direction_mₑ": 0.52, "hole_mass_in_the_heaviest_direction_mₑ": "over 50", "hole_density_of_states_mass_mₑ": 3.4, "effective_density_of_valence_states_at_300_K_per_cm3": 1.6e+20}, "ground_state": {"method": "r²SCAN", "program": "dft", "energy_above_hull_meV_per_atom": 80, "magnetic_order": "ferromagnetic"}, "notes_on_the_results": {"notes": ["Electrons at 300 K, from the DFT code's levels in HSE06, without spin–orbit coupling, which isn't set up here for magnets. The sums are on a k-mesh of 1,280 points, which is filled where there are carriers. HSE06's levels were found at 157 distinct points, and give a gap of 0.48 eV. The electrons lie in one valley that takes in k = (0.19, 0, 0.5) and the points equivalent to it. Another minimum is 0.20 eV further from the gap, in one valley that takes in k = (0.17, 0, 0) and the points equivalent to it.", "Over all their valleys, the conductivity mass is 1.36 mₑ along b, 2.78 along c and 5.32 along a, with a harmonic mean of 2.34. The density-of-states mass is 2.36 mₑ, and so the complexity factor is 1.0, which is that mass over the conductivity mass's harmonic mean in all three directions, both unrounded, to the power 3/2. Among the calculated states within 0.1 eV of the edge and the valleys within 0.2 eV, the next band of its spin lies at least 0.22 eV higher at the same wavevector.", "HSE06 can misplace one valley against another by 0.1 eV. The assured values, the least that are left with any one moved that far, though none beyond 0.2 eV is moved towards the edge, are 2.36 mₑ for the density-of-states mass and 1.0 for the complexity factor. With such a move either way, of the farther valleys too, or with none, the conductivity mass is estimated at 1.36 to 1.39 mₑ in whichever direction is then lightest, and 5.28 to 5.32 in the heaviest.", "The electrons' edge is of the majority spin. The density-of-states mass is that of one band with both spins which would hold as many carriers. The masses are averaged over any magnetic domains, with the moments held in their order, which a real crystal may have lost at 300 K.", "Holes at 300 K, from the DFT code's levels in HSE06, without spin–orbit coupling, which isn't set up here for magnets. The sums are on a k-mesh of 1,536 points, which is filled where there are carriers. HSE06's levels were found at 260 distinct points, and give a gap of 0.49 eV. The holes lie in one valley at the zone-boundary point k = (0.5, 0.5, 0). The valley that holds the edge is spread out in k, with states within 26 meV of the edge up to 0.35 Å⁻¹ from it. Another maximum is 0.12 eV further from the gap, in valleys near k = (0, 0.5, 0.23).", "Over all their valleys, the conductivity mass is 0.52 mₑ along c, 5.07 along a and 54 along b, with a harmonic mean of 1.41. The density-of-states mass is 3.42 mₑ, and so the complexity factor is 3.8, which is that mass over the conductivity mass's harmonic mean in all three directions, both unrounded, to the power 3/2. Somewhere among the calculated states within 0.1 eV of the edge and the valleys within 0.2 eV, the band meets the next of its spin.", "A mass over 50 mₑ is only rough.", "HSE06 can misplace one valley against another by 0.1 eV. The assured values, the least that are left with any one moved that far, though none beyond 0.2 eV is moved towards the edge, are 3.38 mₑ for the density-of-states mass and 3.8 for the complexity factor. With such a move either way, of the farther valleys too, or with none, the conductivity mass is estimated at 0.52 to 0.79 mₑ in whichever direction is then lightest, and 39.1 to 55 in the heaviest.", "The holes' edge is of the majority spin. The density-of-states mass is that of one band with both spins which would hold as many carriers. The masses are averaged over any magnetic domains, with the moments held in their order, which a real crystal may have lost at 300 K."], "on_the_method": {"known_error": "We have no test on magnets or on so narrow a gap, and in our tests on 15 crystals without moments and with gaps over 1 eV, HSE06's electron masses were typically 10% from the measured ones, while holes' are less sure."}}, "run_times": {"this_property": ["HSE06 single point with band energies, 54 runs (14 atoms, 72 k-points, spin-polarised): from 49 s (bands at 1 k-point) to 2.3 min (bands at 9 k-points) on 16 vCPUs, summing to 69 min.", "PBEsol+U single point, 2 runs (14 atoms, 18 k-points, spin-polarised): 5 to 6 s each on 4 vCPUs (AMD EPYC).", "PBEsol+U search for the lowest filling of the orbitals (14 atoms, 18 k-points, spin-polarised, light settings): 7 s on 4 vCPUs (AMD EPYC).", "HSE06 single point with band energies (14 atoms, 72 k-points, bands at 9 k-points, spin-polarised): 5.9 min on 16 vCPUs (AMD EPYC).", "Together these used 20 vCPU-hours."]}}